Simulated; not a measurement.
{"formula": "Sr2BiIn3O8", "space_group": "R3m", "property": "lattice thermal conductivity", "of": {"temperature_K": 600}, "method": {"name": "the phonons' Boltzmann equation with three-phonon, four-phonon and isotope scattering, and wave-like tunnelling between branches, on forces from r²SCAN", "program": "The DFT code, phono3py 4.13 and FourPhonon 1.3, with our own scripts for the force constants", "known_error": "In our test of r²SCAN near 300 K on 7 crystals with such strongly damped phonons, it was typically a factor of 1.4 from the measured value, and mostly too low."}, "notes": ["The crystal is taken as perfectly ordered, and any mixing of its elements on one kind of site, as in a solid solution, would usually lower the conductivity, and greatly if their masses differ widely.", "The conductivity is a mean over directions, for the perfect lattice as it is at 0 K, whether or not that survives to this temperature.", "The force constants were fitted to the forces in 100 randomly displaced supercells, with Born charges found by perturbation theory with r²SCAN.", "The strongest bonds set the cubic forces' share, which says little of a loosely held atom.", "The carriers' medians are weighted by the heat that each mode carries, and that of the free path needn't be the product of the other two. These medians follow whichever modes still carry the heat, so more scattering can raise them.", "Branches are counted from the lowest at each wavevector.", "The phonons' mesh has 729 wavevectors, and a listed mode's share of the heat is that of all its equivalent wavevectors together. The modes nearest Γ also stand for the longer waves that the mesh misses, so their shares, and those of the lowest frequencies, depend on the mesh.", "Tunnelling between branches is in the conductivity, and is left out of the shares of the heat and of the medians.", "Wavevectors q are in the reciprocal axes of the conventional cell.", "The vibrations are calculated without spin–orbit coupling, which can shift them with such heavy atoms.", "The remaining notes are on the crystal's structure and ground state.", "With spin–orbit coupling a gap in r²SCAN is usually too narrow, so it needn't be nearer the real one than the gap without."], "caution": "Some of these results are doubtful; see the notes after them.", "values": {"conductivity_W_per_m_K": 2.3, "conductivity_by_axis_W_per_m_K": {"a": 2.5, "b": 2.5, "c": 2.0}, "isotopically_pure_conductivity_W_per_m_K": 2.3, "conductivity_in_100_nm_grains_W_per_m_K": 1.8, "conductivity_by_axis_within_one_100_nm_grain_W_per_m_K": {"a": 1.9, "b": 1.9, "c": 1.5}, "frequency_below_which_heat_is_carried_in_100_nm_grains_cm-1": {"50%": 44, "90%": 157}, "percent_of_heat_by_the_lowest_three_branches_in_100_nm_grains": 74, "lattice_thermal_diffusivity_mm2_per_s": 0.93, "isochoric_heat_capacity_MJ_per_m3_K": 2.47, "heat_carriers": {"median_free_path_nm": 26, "median_speed_km_per_s": 2.2, "median_lifetime_ps": 10, "percent_of_heat_capacity_that_carries_half_the_heat": 0.55}, "frequency_below_which_heat_is_carried_cm-1": {"50%": 39, "90%": 137}, "percent_of_heat_by_frequency_cm-1": {"0 to 25": 21, "25 to 50": 45, "50 to 75": 15, "75 to 100": 4, "100 to 125": 4, "125 to 150": 3, "150 to 175": 2, "175 to 200": 1, "200 to 225": 1, "over 225": 4}, "percent_of_heat_by_branch": {"1": 26, "2": 31, "3": 24, "4": 1, "5": 1, "6": 2, "7 to 42": 15}, "modes_that_carry_the_most_heat": [{"branch": 3, "at": "q = (1/9, 0, 0)", "equivalent_wavevectors": 6, "frequency_cm-1": 32, "speed_km_per_s": 4.8, "lifetime_ps": 24, "percent_of_heat": 8.5}, {"branch": 1, "at": "q = (1/9, 0, 0)", "equivalent_wavevectors": 6, "frequency_cm-1": 11, "speed_km_per_s": 1.8, "lifetime_ps": 81, "percent_of_heat": 3.6}, {"branch": 2, "at": "q = (1/9, 0, 1/3)", "equivalent_wavevectors": 6, "frequency_cm-1": 24, "speed_km_per_s": 2.7, "lifetime_ps": 35, "percent_of_heat": 3.4}, {"branch": 3, "at": "q = (0, 1/9, 1/3)", "equivalent_wavevectors": 6, "frequency_cm-1": 39, "speed_km_per_s": 4.1, "lifetime_ps": 14, "percent_of_heat": 3.1}, {"branch": 2, "at": "q = (1/9, 0, 0)", "equivalent_wavevectors": 6, "frequency_cm-1": 15, "speed_km_per_s": 2.4, "lifetime_ps": 33, "percent_of_heat": 2.7}, {"branch": 2, "at": "q = (0, 1/9, 1/3)", "equivalent_wavevectors": 6, "frequency_cm-1": 24, "speed_km_per_s": 2.5, "lifetime_ps": 32, "percent_of_heat": 2.6}, {"branch": 3, "at": "q = (1/9, 0, 1/3)", "equivalent_wavevectors": 6, "frequency_cm-1": 40, "speed_km_per_s": 4.0, "lifetime_ps": 12, "percent_of_heat": 2.6}, {"branch": 1, "at": "q = (1/9, 1/9, 1/3)", "equivalent_wavevectors": 12, "frequency_cm-1": 29, "speed_km_per_s": 2.6, "lifetime_ps": 16, "percent_of_heat": 2.3}], "heat_capacity_weighted_anharmonic_linewidth_percent_of_frequency": 5.8, "cubic_forces_at_classical_thermal_displacements_percent_of_harmonic": 26, "four_phonon_percent_of_heat_carrying_phonons_scattering": 10, "tunnelling_percent_of_conductivity": 21}, "structure": {"cell": {"a": 6.616, "c": 17.718}, "sites": [["Sr", "3a", 0, 0, 0], ["Sr", "3a", 0, 0, 0.3737], ["Bi", "3a", 0, 0, 0.6177], ["In", "9b", 0.1705, 0.8295, 0.8306], ["O", "3a", 0, 0, 0.232], ["O", "3a", 0, 0, 0.7783], ["O", "9b", 0.1505, 0.8495, 0.0975], ["O", "9b", 0.1705, 0.8295, 0.569]], "relaxed_in": "r²SCAN", "starting_structure": "a calculated one from the Alexandria database"}, "ground_state": {"method": "r²SCAN", "program": "dft", "energy_above_hull_meV_per_atom": 97, "magnetic_order": "none"}, "notes_on_the_results": {"notes": ["The conductivity would be 9% higher without four-phonon scattering, and unchanged in the relaxation-time approximation.", "Our own correction for the longest sound waves, which phono3py's mesh samples poorly, gives 12% of the conductivity.", "The grains' walls are taken to scatter every phonon. The conductivity in grains includes 0.47 W/(m K) of tunnelling, which was calculated again with the walls' scattering added to the modes' widths. The values by axis within one grain include tunnelling.", "Tunnelling isn't calculated again for the mean values without four-phonon scattering and with one isotope of each element, but is held at 0.47 W/(m K).", "By the fitted force constants, the lowest optical mode at Γ is 84 cm⁻¹, moving the atoms mostly perpendicular to c, with 92% of its kinetic energy on In; and the lowest mode of the waves that double the cell, at q = (0, 0, 3/2), is 38 cm⁻¹, moving the atoms mostly perpendicular to c, with 51% of its kinetic energy on In, 29% on Bi and 15% on O. Under 40 cm⁻¹ the fit can be off by tens of cm⁻¹, and can hide a weak instability. A mode can be low because its atoms are heavy, so these shares needn't show which atom is held most loosely.", "At 600 K its phonons are strongly damped. Heat then also shifts their frequencies, which is left out, and can change the value by a third or more.", "A separate calculation of its harmonic spectrum, by frozen waves, found no imaginary mode at its own wavevectors.", "The remaining notes are on the crystal's structure and ground state.", "Without spin–orbit coupling, a wide gap in r²SCAN of an oxide of Bi is typically within about 10% of the measured edge of absorption."]}, "run_times": {"this_property": ["Drawing of randomly displaced supercells: 2 s on 4 vCPUs (AMD EPYC).", "r²SCAN single point, 50 runs: from 8 s (42 atoms, 12 k-points) to 26 s (70 atoms, 4 k-points) on 16 vCPUs, summing to 9.6 min.", "r²SCAN single point, 54 runs: from 11 s (42 atoms, 4 k-points) to 24 s (56 atoms, 4 k-points) on 4 vCPUs, summing to 16 min.", "r²SCAN DFPT permittivity and Born charges with their ground state (14 atoms, 4×4×4 k-mesh, further k-points of its own for the field's response): 17 s on 16 vCPUs (AMD EPYC).", "phono3py and FourPhonon, phonon Boltzmann transport with three-phonon scattering and randomly sampled four-phonon processes, after a fit of force constants to given forces (14 atoms, 729 three-phonon q-points): 6.2 min on 16 vCPUs (AMD EPYC).", "Together these used 5.3 vCPU-hours."]}}